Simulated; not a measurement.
{"formula": "Cs4UNp3Se8", "space_group": "R-3m", "property": "orbital make-up of the electronic states", "method": {"name": "r²SCAN+rVV10, with Löwdin's projections of the states", "program": "our DFT code", "known_error": "In our tests on 61 crystals, our DFT code and VASP agreed within 0.05 eV on a centre and 1 point on a share nine times in ten, but another choice of orbitals often changes a share by 10 to 60% of itself, and typically moves a centre by 0.1 eV, or by 0.3 for an early metal's d and 0.7 for a metal's p."}, "notes": ["Our DFT code projects the states on free atoms' orbitals, made orthogonal by Löwdin's method, and our own script averages over energy, so counts and shares are approximate.", "A shell's centre is the mean energy of the middle 80% of its filled states, over all its element's atoms, and its marks are the means around their 10% and 90% points. Its count includes its share of the bonds, so a formally empty shell has one too.", "Energies are from the Fermi level, and states are counted down to −12 eV, or −17 for Cs 5p, U 6d, Np 6d and Se 4p. A shell may have gaps between its marks, so its centre is a mean and needn't be a level. Weight in a distant band can pull a mark far out, and the centre too.", "In reality the 5f states of U and Np are much changed by spin–orbit coupling and by correlation, which are left out, so their figures are only a rough guide.", "Densities of states are of both spins, and are converged to about 5%, except beside narrow peaks and in dips. Those at the Fermi level are averaged over about 0.1 eV, so beside a steep edge they take in its tail.", "The empty d shell of Cs isn't projected on, though those of Ca, Sr and Ba are. So the other atoms' figures take in part of that weight, and can read up to about a fifth higher than they would beside one of those three.", "The rest of the states lies in shells that aren't named, such as most elements' outer s, or in no orbital, as between the atoms. Most metals' empty p shells aren't projected on, so their neighbours' counts and shares take in part of that weight.", "The d shells of U and Np are wide enough to take in part of the neighbours' states, so their weight in the filled states and at the Fermi level can be too high.", "These states are calculated without spin–orbit coupling, which would split Cs 5p and Se 4p.", "The remaining notes are on the crystal's structure and ground state.", "A partly filled 5f shell has several states in r²SCAN, and a calculation can end in one that is up to 0.1 eV per atom above the lowest, with another gap and another ranking of the magnetic orders.", "The ground state's moments on uranium and neptunium are the spins alone, without the orbital moments that spin–orbit coupling brings. The real moments on uranium and neptunium, and their order, may be quite different, or they may vanish.", "r²SCAN puts the filled 5f levels of uranium and neptunium too high and the empty ones too low, which can close a gap, and then makes its magnetic order unreliable.", "r²SCAN+rVV10 can give a metal moments that are too large, or that the real one lacks, and can choose the wrong order."], "caution": "The crystal's structure or ground state is in some doubt; see the notes after the results.", "values": {"filled_shells": {"Cs 5p": {"electrons_per_atom": 6.0, "centre_eV": -10.17, "lower_mark_eV": -10.6, "upper_mark_eV": -10.0}, "U 6d": {"electrons_per_atom": 2.0, "centre_eV": null, "lower_mark_eV": null, "upper_mark_eV": -2.6}, "U 5f": {"electrons_per_atom": 3.1, "centre_eV": -0.63, "lower_mark_eV": -2.6, "upper_mark_eV": -0.2}, "Np 6d": {"electrons_per_atom": 1.9, "centre_eV": null, "lower_mark_eV": null, "upper_mark_eV": -2.6}, "Np 5f": {"electrons_per_atom": 4.2, "centre_eV": -1.24, "lower_mark_eV": -2.4, "upper_mark_eV": -1.0}, "Se 4p": {"electrons_per_atom": 4.7, "centre_eV": -3.42, "lower_mark_eV": -4.5, "upper_mark_eV": -2.7}}, "states_at_the_fermi_level_per_eV_per_atom": 0.042, "mean_states_per_eV_per_atom_in_ranges_from_the_fermi_level": {"−1.5 to 0 eV": 0.63, "−0.3 to 0 eV": 0.2, "0 to 0.3 eV": 0.055, "0 to 1.5 eV": 0.85}, "shares_at_the_fermi_level_percent": {"U 5f": 49, "Np 6d": 15, "Se 4p": 13, "Np 5f": 10, "U 6d": 5, "the rest": 8}, "states_at_the_fermi_level_per_eV_per_atom_of_its_element": {"U 6d": 0.036, "U 5f": 0.33, "Np 6d": 0.035, "Np 5f": 0.021, "Se 4p": 0.011}}, "structure": {"cell": {"a": 8.663, "c": 25.023}, "sites": [["Cs", "3a", 0, 0, 0], ["Cs", "9e", 0.5, 0, 0], ["U", "3b", 0, 0, 0.5], ["Np", "9d", 0.5, 0, 0.5], ["Se", "6c", 0, 0, 0.2303], ["Se", "18h", 0.1661, 0.8339, 0.5636]], "relaxed_in": "r²SCAN+rVV10", "starting_structure": "a calculated one from the Alexandria database"}, "ground_state": {"method": "r²SCAN+rVV10", "program": "our DFT code", "energy_above_hull_meV_per_atom": 0, "magnetic_order": "ferromagnetic"}, "notes_on_the_results": {"notes": ["Part of U 6d lies far down, among the s bands, which pull its lower mark down to −13.5 eV, and can pull its centre too, which comes out at −4.80 eV, so neither is given as a value.", "Part of Np 6d lies far down, among the s bands, which pull its lower mark down to −13.4 eV, and can pull its centre too, which comes out at −4.74 eV, so neither is given as a value.", "Within 1.5 eV of the Fermi level the density of states, per eV and atom and averaged over about 0.1 eV, is highest (1.91) at −1.20 eV. It stays above half of that from −1.38 to −0.98 eV. Within 1.5 eV of the Fermi level it is lowest (0.020) at −0.70 eV.", "The remaining notes are on the crystal's structure and ground state.", "The ground state's bands, in r²SCAN+rVV10, touch or overlap only slightly, and that functional can close a real gap.", "Spin–orbit coupling takes the ground state's density of states at the Fermi level from 0.04 to 0.20 per eV per atom."]}, "run_times": {"this_property": ["Our DFT code, r²SCAN+rVV10 single point with density of states (16 atoms, 5×5×5 k-mesh, 9×9×9 k-mesh for the density of states, spin-polarised): 5.8 min on 16 vCPUs (Intel Xeon)."]}}